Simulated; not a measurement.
{"formula": "SrPd6Si6", "space_group": "Ibam", "property": "electric field gradients and quadrupole couplings", "method": {"name": "r²SCAN", "program": "our DFT code", "known_error": "In our tests on 74 crystals, 83 quadrupole couplings of various elements lay typically 10% from the measured ones, and within 25% four times in five, though small ones can be far off."}, "notes": ["The gradients are for atoms at rest. Vzz is the tensor's principal value of largest size. A coupling is the size of eQVzz/h, for the isotope's tabulated quadrupole moment Q (Stone, IAEA, INDC(NDS)-0833, 2021). A site's number counts its element's sites in the structure's order."], "caution": "Some of these results are doubtful; see the notes after them.", "values": {"sites": {"Sr": {"Vzz_1e21_V_per_m2": 3.38, "asymmetry": 0.71, "isotope": "87Sr", "quadrupole_coupling_size_MHz": 24.9, "highest_NQR_line_MHz": 3.98}, "Pd1": {"Vzz_1e21_V_per_m2": 3.68, "asymmetry": 0.46, "Vzz_axis": "at 38° to its shortest bond (to Si)", "isotope": "105Pd", "quadrupole_coupling_size_MHz": 58.7, "highest_NQR_line_MHz": 17.0}, "Pd2": {"Vzz_1e21_V_per_m2": -2.66, "asymmetry": 0.83, "Vzz_axis": "at 75° to its shortest bond (to Si)", "isotope": "105Pd", "quadrupole_coupling_size_MHz": 42.4, "highest_NQR_line_MHz": 11.5}, "Si1": {"Vzz_1e21_V_per_m2": -1.94, "asymmetry": 0.59}, "Si2": {"Vzz_1e21_V_per_m2": -1.55, "asymmetry": 0.5}}}, "structure": {"cell": {"a": 8.042, "b": 8.309, "c": 12.19}, "sites": [["Sr", "4a", 0, 0, 0.25], ["Pd", "8j", 0.1819, 0.0332, 0], ["Pd", "16k", 0.1382, 0.3584, 0.3193], ["Si", "8j", 0.0653, 0.7648, 0], ["Si", "16k", 0.1634, 0.3427, 0.117]], "relaxed_in": "r²SCAN", "starting_structure": "a calculated one from the Materials Project"}, "ground_state": {"method": "r²SCAN", "program": "our DFT code", "energy_above_hull_meV_per_atom": 0, "magnetic_order": "none"}, "notes_on_the_results": {"notes": ["By Löwdin's projections, Pd1's d orbitals hold 9.26 electrons, and dxy + dx²−y² − (dxz + dyz)/2 − dz² is +0.16, with z along the axis of Vzz; Pd2's d orbitals hold 9.29 electrons, and dxy + dx²−y² − (dxz + dyz)/2 − dz² is −0.08, with z along the axis of Vzz. These counts move charge from anions to cations, so they compare only between sites with like neighbours, and to about 0.03 electron. A positive imbalance makes Vzz more positive, but uneven p orbitals, which aren't counted, often outweigh it.", "The gradient at Pd1 and Pd2 is what is left of large parts that cancel. In our repeats of gradients over 0.3 × 10²¹ V/m² that passed our other checks, our DFT code's and VASP's sizes differed by over a quarter at 3 of 36 sites of Pd and 12 of 55 of Pt.", "At Sr, Si1 and Si2, a coarser mesh of k-points may change the gradient by up to a quarter, or by 0.04 × 10²¹ V/m² where it is small.", "Where the asymmetry is near 1, Vzz's sign and axis say little."]}, "run_times": {"this_property": ["Our DFT code, r²SCAN single point with electric field gradients, 2 runs (26 atoms): 8 s (5×5×5 k-mesh) and 17 s (245 k-points) on 16 vCPUs (AMD EPYC).", "Our DFT code, r²SCAN single point (26 atoms, 6×6×6 k-mesh): 18 s on 16 vCPUs (AMD EPYC).", "Together these used 11 vCPU-minutes."]}}